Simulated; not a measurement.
{"title": "On amorphous AlF₃, one Al atom takes 1 NMe₂ in exchange for the surface's halide", "sort": "ligand exchange", "process": "A model of a step in thermal atomic layer etching. Materials and reagents are varied systematically, so this pair needn't be a known or workable etch.", "surface": "amorphous AlF₃. The reacting atom is one of the top Al atoms, chosen for its low coordination. It starts with 5 F as neighbours, of which 1 F is terminal.", "notation": "Each energy is that of its equation's right side less the left, so it's negative where energy is released. What isn't in square brackets is a gas. NMe₂ is dimethylamide.", "series": [{"series": "On fluorides and fluorinated surfaces, a metal atom takes 1 NMe₂ in exchange for the surface's halide", "what_changes": "the surface", "here": "amorphous AlF₃"}, {"series": "On surfaces of AlF₃, a metal atom takes 1 NMe₂ in exchange for the surface's halide", "what_changes": "the face or the site", "here": "amorphous AlF₃"}, {"series": "On amorphous AlF₃, one Al atom takes 1 of an anionic ligand in exchange for the surface's halide", "what_changes": "the ligand", "here": "NMe₂"}, {"series": "On amorphous AlF₃, one Al atom takes one NMe₂ after another", "what_changes": "their number", "here": 1}], "method": {"slab": "The slab is the lowest of 16 melts that were quenched within about 25 ps by the learned potential PET-MAD with D3(BJ). Both its sides were relaxed in r²SCAN+rVV10 before its lowest atoms were held. For this record DFT relaxed all but the 46 held atoms of the slab's 104 (Al₂₆F₇₈), in a periodic cell of 11.80 by 11.80 Å at 90° (1.39 nm²) that is 30 Å high.", "dft": "Plane-wave PAW DFT in our DFT code, with a cutoff of 570 eV (around which the plane waves fade out), the Γ point alone, Gaussian smearing of 0.02 eV and a dipole correction. Each gas is one molecule in a box, at the same cutoff. Structures were converged on r²SCAN+rVV10's own forces, to 0.03 eV/Å unless a doubt says otherwise, by our optimiser, in which a learned potential only chooses the next point. Each energy is then a single point with a search for lower electronic states, magnetic ones included. The values in HSE06-D3(BJ), rev-vdW-DF2, RPBE and ωB97M-V are such single points on r²SCAN+rVV10's structures, and not those methods' own minima or saddles. RPBE has no dispersion term, so can put a state that dispersion binds, as it does a large adsorbed molecule, far too high.", "search": "Each changed surface was searched with the potential PET-MAD-S 1.6, learned from r²SCAN without spin, with D3(BJ) added, in 144 to 576 relaxations from random starts, short hot dynamics, ligands placed anew and hops of anions. Only forms in which every ligand is whole and bonded to the reacting atom, and no other metal atom has moved by over 1.6 Å, were counted. Those counts include a deeper search, from new starts and with more moves of anions, for the surface without its Al atom and 3 F. The vacancy was also searched without the limit on moves, which gained 0.1 eV at most. Molecules' shapes and spins were searched with the learned potential OrbMol-v2. DFT relaxed the lowest one or few of each, and its own lowest is given. A lower form may exist."}, "known_errors": ["This sort missed our check against the temperatures at which chlorosilanes and TiCl₄ begin to etch fluoride powders, which tests only an order. Over 17 cases, the energy of an atom's whole removal from one flat face in r²SCAN+rVV10 put 28 of 38 like pairs (74%) in the measured order, where the mark was 75% and chance gives 50%. Those cases rest on seven slabs, and no other ligand or sort of surface was tested.", "A search with twice the effort and another seed led DFT to a form of one of the changed surfaces over 0.1 eV lower in 11 of 46 repeated cases (by up to 1.33 eV). Those repeats were made without any deeper search. On halides, slabs with 1.5 to 2.1 times the atoms changed 12 cases' energies by 0.076 eV on average (2.1% of their mean size), and by at most 0.22. VASP, on the same structures and where it found the same total moments, changed 26 cases' energies by 0.035 eV on average (1.3% of their mean size), and by at most 0.18. A finer k-mesh changed 24 cases' energies by 0.007 eV on average (0.2% of their mean size), and by at most 0.08.", "With two or more ligands on the atom, one search alone can miss a far lower form. ", "Molecules and crystals passed our check of the changes between like cases, against measured or tabulated enthalpies, which include the vibrations that these energies lack. r²SCAN+rVV10's mean errors, with their shares of the enthalpies' mean size, were 0.17 eV (5%) for 19 sublimations of halides, 0.10 eV (9%) for 13 gaseous dimers and adducts, 0.31 eV (33%) for 9 gas reactions that each exchange two to four F for Cl (half of it from InF₃ alone) and 0.33 eV (35%) for 4 reactions that form gaseous acetylacetonates. In the first two groups its values mostly lie above the enthalpies. On r²SCAN+rVV10's structures the four shares were 4, 8, 50 and 52% in HSE06-D3(BJ); 11, 10, 39 and 46% in rev-vdW-DF2; 43, 42, 41 and 53% in RPBE; 4, 5, 35 and 24% in ωB97M-V.", "Energies are electronic ones, extrapolated to no smearing, with no zero-point, thermal or entropy terms and no spin–orbit coupling. They hold for this slab and coverage, and the slab's size wasn't varied for this case.", "These are differences between minima. No barrier was calculated, nor any decomposition of the ligands, and each gas is the one written molecule, though some would condense or form larger ones."], "doubts": ["An amorphous surface has many unlike sites, and this is one site of one small model."], "values": [{"quantity": "energy to take up the last ligand from its acid", "definition": "[the starting surface] + HNMe₂ → [the surface with 1 NMe₂ on its Al atom and 1 F fewer] + HF", "eV": {"r²SCAN+rVV10": 0.96, "HSE06-D3(BJ)": 0.88, "rev-vdW-DF2": 0.92, "RPBE": 1.56, "ωB97M-V": 0.87}, "agreement": "The 4 methods with dispersion agree on the sign, and span 0.09 eV, or 9% of r²SCAN+rVV10's value. RPBE, without dispersion, has the same sign as r²SCAN+rVV10."}, {"quantity": "energy for the atom to leave with its ligands", "definition": "[the surface with 1 NMe₂ on its Al atom and 1 F fewer] → [the surface without its Al atom and 3 F] + AlF₂(NMe₂)", "eV": {"r²SCAN+rVV10": 4.32, "HSE06-D3(BJ)": 3.88, "rev-vdW-DF2": 3.61, "RPBE": 1.79, "ωB97M-V": 4.2}, "agreement": "The 4 methods with dispersion agree on the sign, and span 0.71 eV, or 16% of r²SCAN+rVV10's value. RPBE, without dispersion, has the same sign as r²SCAN+rVV10."}, {"quantity": "energy for the atom to leave as its plain halide", "definition": "[the starting surface] → [the surface without its Al atom and 3 F] + AlF₃", "eV": {"r²SCAN+rVV10": 4.39, "HSE06-D3(BJ)": 3.93, "rev-vdW-DF2": 3.69, "RPBE": 2.43, "ωB97M-V": 4.2}, "agreement": "The 4 methods with dispersion agree on the sign, and span 0.70 eV, or 16% of r²SCAN+rVV10's value. RPBE, without dispersion, has the same sign as r²SCAN+rVV10."}, {"quantity": "energy of the whole removal from this site", "definition": "[the starting surface] + HNMe₂ → [the surface without its Al atom and 3 F] + AlF₂(NMe₂) + HF", "eV": {"r²SCAN+rVV10": 5.28, "HSE06-D3(BJ)": 4.76, "rev-vdW-DF2": 4.53, "RPBE": 3.35, "ωB97M-V": 5.06}, "agreement": "The 4 methods with dispersion agree on the sign, and span 0.75 eV, or 14% of r²SCAN+rVV10's value. RPBE, without dispersion, has the same sign as r²SCAN+rVV10."}, {"quantity": "dimerisation energy of the product", "definition": "2 AlF₂(NMe₂) → (AlF₂(NMe₂))₂", "eV": {"r²SCAN+rVV10": -3.12, "HSE06-D3(BJ)": -2.99, "rev-vdW-DF2": -2.79, "RPBE": -2.22, "ωB97M-V": -3.02}, "agreement": "The 4 methods with dispersion agree on the sign, and span 0.33 eV, or 11% of r²SCAN+rVV10's value. RPBE, without dispersion, has the same sign as r²SCAN+rVV10."}, {"quantity": "energy to take up the last ligand from another reagent", "definition": "[the starting surface] + Ga(NMe₂)₃ → [the surface with 1 NMe₂ on its Al atom and 1 F fewer] + GaF(NMe₂)₂", "eV": {"r²SCAN+rVV10": 0.23, "HSE06-D3(BJ)": 0.2, "rev-vdW-DF2": 0.22, "RPBE": 0.65, "ωB97M-V": 0.17}, "agreement": "The 4 methods with dispersion agree on the sign, and span 0.06 eV, or 26% of r²SCAN+rVV10's value. RPBE, without dispersion, has the same sign as r²SCAN+rVV10."}, {"quantity": "energy of the whole removal from this site by that reagent", "definition": "[the starting surface] + Ga(NMe₂)₃ → [the surface without its Al atom and 3 F] + AlF₂(NMe₂) + GaF(NMe₂)₂", "eV": {"r²SCAN+rVV10": 4.55, "HSE06-D3(BJ)": 4.08, "rev-vdW-DF2": 3.84, "RPBE": 2.44, "ωB97M-V": 4.37}, "agreement": "The 4 methods with dispersion agree on the sign, and span 0.71 eV, or 16% of r²SCAN+rVV10's value. RPBE, without dispersion, has the same sign as r²SCAN+rVV10."}], "states": {"about": "All of these are r²SCAN+rVV10's, unless a key names another method. An atom's number is its place in the cell, and a bonded neighbour is any atom within about 1.3 times the sum of the covalent radii. A slab's gap and edges are those of the whole thin slab at its k-points, surface states and underside included, so they aren't the material's own. Where a molecule has no bound empty level, its LUMO is a state of its box. The dipole is the whole cell's, and is positive where its positive end is on top. Numbers differ from state to state. Positions are those of the reacting atom, its ligands and their bonded neighbours, or of the atoms around a vacancy, with the vacuum along +z.", "each": [{"state": "the starting surface", "formula": "Al₂₆F₇₈", "bonded_neighbours_Å": {"Al17": "F99 1.64, F79 1.80, F37 1.80, F102 1.83, F95 1.86"}, "bonds_that_tie_it_to_the_surface_Å": {"Al17": [1.8, 1.8, 1.83, 1.86]}, "bader_charges_e": {"Al17": 2.64}, "gap_eV": {"r²SCAN+rVV10": 6.56, "HSE06-D3(BJ)": 7.94}, "band_edges_from_the_vacuum_eV": {"r²SCAN+rVV10": {"highest_filled": -9.36, "lowest_empty": -2.8}, "HSE06-D3(BJ)": {"highest_filled": -10.57, "lowest_empty": -2.63}}, "dipole_e_Å": 0.62, "positions_Å": "Al17 8.90 16.93 15.01; F37 7.12 16.92 14.73; F79 10.69 17.07 14.83; F95 8.91 18.77 14.82; F99 8.87 16.38 16.55; F102 8.98 15.66 13.69"}, {"state": "the surface with 1 NMe₂ on its Al atom and 1 F fewer", "formula": "Al₂₆C₂H₆NF₇₇", "other_starts_relaxed_by_dft_lie_higher_by_eV": [0.13, 0.15, 0.15], "bonded_neighbours_Å": {"Al17": "F98 1.66, F78 1.80, F101 1.86, F94 1.90, N104 1.93"}, "bonds_that_tie_it_to_the_surface_Å": {"Al17": [1.8, 1.86, 1.9]}, "ligands'_bonds_to_metal_atoms_Å": ["NMe₂: N104–Al17 1.93, N104–Al22 1.95"], "rise_from_its_starting_place_Å": 0.06, "bader_charges_e": {"Al17": 2.61, "N104": -1.52, "sum over the ligands": -0.76}, "gap_eV": {"r²SCAN+rVV10": 5.79, "HSE06-D3(BJ)": 6.76}, "band_edges_from_the_vacuum_eV": {"r²SCAN+rVV10": {"highest_filled": -8.19, "lowest_empty": -2.4}, "HSE06-D3(BJ)": {"highest_filled": -8.97, "lowest_empty": -2.21}}, "dipole_e_Å": 0.93, "positions_Å": "Al17 8.96 16.91 15.07; Al22 6.11 17.81 13.73; F78 10.73 17.10 14.79; F94 8.96 18.79 14.87; F98 9.24 16.26 16.57; F101 9.02 15.69 13.67; N104 7.04 16.78 15.10; C105 6.64 17.25 16.47; C106 6.69 15.33 15.03; H107 7.03 16.55 17.21; H108 5.55 17.30 16.56; H109 7.05 18.23 16.67; H110 5.69 15.16 15.43; H111 7.39 14.74 15.63; H112 6.72 14.97 14.00"}, {"state": "HNMe₂", "formula": "C₂H₇N", "bonded_neighbours_Å": {"H1": "N2 1.01"}, "bader_charges_e": {"H1": 0.34, "N2": -1.03}}, {"state": "HF", "formula": "HF", "bonded_neighbours_Å": {"H1": "F2 0.92"}, "bader_charges_e": {"H1": 0.72, "F2": -0.72}}, {"state": "the surface without its Al atom and 3 F", "formula": "Al₂₅F₇₅", "other_starts_relaxed_by_dft_lie_higher_by_eV": [0.28, 0.29, 0.43, 0.45, 0.72], "bonded_neighbours_Å": {"F36": "Al21 1.72, Al14 1.96", "F92": "Al14 1.66", "Al10": "F100 1.73, F44 1.73, F66 1.75, F70 1.76, F59 1.83", "Al14": "F92 1.66, F35 1.85, F45 1.86, F66 1.86, F89 1.87, F36 1.96", "Al21": "F26 1.71, F36 1.72, F37 1.75, F42 1.80, F75 1.82", "Al23": "F76 1.71, F97 1.73, F59 1.74, F96 1.76, F34 1.80", "F96": "Al23 1.76, Al16 1.88", "Al16": "F30 1.63, F87 1.76, F88 1.80, F81 1.87, F96 1.88"}, "gap_eV": {"r²SCAN+rVV10": 6.15, "HSE06-D3(BJ)": 7.52}, "dipole_e_Å": 0.1, "positions_Å": "Al10 11.56 5.80 13.32; Al14 8.76 7.96 13.40; Al16 12.35 1.02 14.53; Al21 5.82 6.28 13.56; Al23 10.15 2.70 12.50; F36 7.53 6.43 13.46; F92 8.89 7.92 15.05; F96 10.89 2.07 13.97"}, {"state": "AlF₂(NMe₂)", "formula": "AlC₂H₆NF₂", "bonded_neighbours_Å": {"Al1": "F2 1.64, F3 1.64, N4 1.75"}, "bader_charges_e": {"Al1": 2.54, "F2": -0.88, "F3": -0.88, "N4": -1.55}, "homo_lumo_gap_eV": {"r²SCAN+rVV10": 4.54, "HSE06-D3(BJ)": 5.19}, "positions_Å": "Al1 7.34 8.30 8.03; F2 6.17 8.47 9.17; F3 6.91 8.30 6.44; N4 9.01 8.14 8.49; C5 10.10 7.99 7.54; C6 9.47 8.13 9.87; H7 9.72 8.00 6.52; H8 10.64 7.04 7.70; H9 10.83 8.80 7.64; H10 10.18 8.95 10.06; H11 9.99 7.19 10.11; H12 8.63 8.24 10.56"}, {"state": "AlF₃", "formula": "AlF₃", "bonded_neighbours_Å": {"Al1": "F4 1.63, F3 1.63, F2 1.63"}, "bader_charges_e": {"Al1": 2.6, "F4": -0.87}}, {"state": "(AlF₂(NMe₂))₂", "formula": "Al₂C₄H₁₂N₂F₄", "bonded_neighbours_Å": {"Al1": "F3 1.65, F2 1.65, N16 1.93, N4 1.93", "Al13": "F15 1.65, F14 1.65, N4 1.93, N16 1.93"}, "bader_charges_e": {"Al1": 2.56, "Al13": 2.56, "F15": -0.88, "N16": -1.57}}, {"state": "Ga(NMe₂)₃", "formula": "GaC₆H₁₈N₃", "bonded_neighbours_Å": {"Ga1": "N11 1.81, N20 1.81, N2 1.81"}, "bader_charges_e": {"Ga1": 1.65, "N20": -1.27}}, {"state": "GaF(NMe₂)₂", "formula": "GaC₄H₁₂N₂F", "bonded_neighbours_Å": {"Ga1": "F2 1.76, N3 1.79, N12 1.79"}, "bader_charges_e": {"Ga1": 1.75, "F2": -0.75, "N12": -1.28}}]}, "run_times": ["r²SCAN+rVV10 relaxation in our DFT code, with the learned potential PET-MAD choosing the steps, 16 runs (100 to 112 atoms): 39 to 130 s each on 16 vCPUs (AMD EPYC, Intel Xeon).", "r²SCAN+rVV10 single point in our DFT code, with a search for lower electronic states, 16 runs (100 to 112 atoms): 46 to 218 s each on 16 vCPUs (AMD EPYC, Intel Xeon).", "search for low forms with the learned potential PET-MAD and D3(BJ), 3 runs (100 to 112 atoms): 1,260 to 2,497 s each on 16 vCPUs (AMD EPYC, Intel Xeon).", "search for low forms with the learned potential PET-MAD and D3(BJ), 4 runs (100 to 104 atoms): 1,318 to 2,254 s each on 32 vCPUs (AMD EPYC).", "rev-vdW-DF2 single point in our DFT code, with a search for lower electronic states, 4 runs (100 to 112 atoms): 31 to 68 s each on 16 vCPUs (AMD EPYC).", "RPBE single point in our DFT code, with a search for lower electronic states, 4 runs (100 to 112 atoms): 21 to 107 s each on 16 vCPUs (AMD EPYC, Intel Xeon).", "HSE06-D3(BJ) single point in our DFT code, with a search for lower electronic states, 2 runs (100 to 104 atoms): 11 s each on one H200.", "ωB97M-V single point in our DFT code, with a search for lower electronic states, 2 runs (100 to 104 atoms): 31 to 33 s each on one H200.", "HSE06-D3(BJ) single point in our DFT code, with a search for lower electronic states, 2 runs (100 to 112 atoms): 14 to 17 s each on one H100.", "ωB97M-V single point in our DFT code, with a search for lower electronic states, 2 runs (100 to 112 atoms): 31 to 36 s each on one H100.", "search for a molecule's low forms with the learned potential OrbMol-v2, 7 runs (2 to 28 atoms): 16 to 105 s each on 8 vCPUs (AMD EPYC, Intel Xeon).", "r²SCAN+rVV10 relaxation of a molecule in our DFT code, with the learned potential OrbMol-v2 choosing the steps, 7 runs (2 to 28 atoms): 12 to 39 s each on 16 vCPUs (AMD EPYC).", "r²SCAN+rVV10 single point of a molecule in our DFT code, with a search for lower electronic states, 4 runs (2 to 12 atoms): 29 to 39 s each on 8 vCPUs (AMD EPYC).", "rev-vdW-DF2 single point of a molecule in our DFT code, with a search for lower electronic states, 4 runs (2 to 12 atoms): 18 to 26 s each on 8 vCPUs (AMD EPYC).", "RPBE single point of a molecule in our DFT code, with a search for lower electronic states, 4 runs (2 to 12 atoms): 9 to 16 s each on 8 vCPUs (AMD EPYC).", "HSE06-D3(BJ) single point of a molecule in our DFT code, with a search for lower electronic states, 3 runs (2 to 10 atoms): 19 to 29 s each on 8 vCPUs (AMD EPYC).", "ωB97M-V single point of a molecule in our DFT code, with a search for lower electronic states, 3 runs (2 to 10 atoms): 63 to 83 s each on 8 vCPUs (AMD EPYC).", "HSE06-D3(BJ) single point of a molecule in our DFT code, with a search for lower electronic states, 4 runs (12 to 28 atoms): 10 to 15 s each on one H200.", "ωB97M-V single point of a molecule in our DFT code, with a search for lower electronic states, 3 runs (12 to 28 atoms): 15 to 29 s each on one H200.", "r²SCAN+rVV10 single point of a molecule in our DFT code, with a search for lower electronic states, 3 runs (20 to 28 atoms): 35 to 44 s each on 16 vCPUs (AMD EPYC).", "rev-vdW-DF2 single point of a molecule in our DFT code, with a search for lower electronic states, 3 runs (20 to 28 atoms): 24 to 39 s each on 16 vCPUs (AMD EPYC, Intel Xeon).", "RPBE single point of a molecule in our DFT code, with a search for lower electronic states, 3 runs (20 to 28 atoms): 14 to 16 s each on 16 vCPUs (AMD EPYC).", "ωB97M-V single point of a molecule in our DFT code, with a search for lower electronic states (24 atoms): 20 s on one H100."]}